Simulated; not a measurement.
{"formula": "YAu2In4", "space_group": "P2_1/m", "property": "relaxed structure and formation energy", "method": {"name": "r²SCAN", "program": "our DFT code", "known_error": "On alloys and other crystals with few anions or none in our tests, it missed measured formation enthalpies by 0.05 eV per atom and volumes by 1.5% on average. Its competing phases and elements may have used any of our builds. Put on one zero, their energies agreed within 0.13 meV per atom in nine of ten, but about one magnetic run in fifty ended in another state."}, "notes": ["A learned potential took the relaxation's first steps, and DFT finished it. No distortion of lower symmetry was looked for, except any that an order of spins or orbitals brings, so the crystal may be unstable against one.", "The values with spin–orbit coupling rest on a further run, with no atom moved. All the others leave it out. In our tests on six compounds, our DFT code and VASP differed by 0.01 eV per atom on average in the coupling's effect on the formation energy.", "The hull is built from a list of measured and predicted phases of these elements, in the same method. Most of those were relaxed by a learned potential and then loosely by DFT, which in a few left the potential's cell as it was.", "In our tests the cohesive energies of 22 transition metals missed by 0.4 eV per atom on average, and a compound carries its elements' errors in proportion.", "The states at the Fermi level are averaged over about 0.1 eV.", "A label such as Au1 counts that element's sites, in the structure's order.", "The formation energy is relative to hcp Y (ferromagnetic in r²SCAN, unlike the real metal; the moments lower that metal by about 40 meV per Y atom), fcc Au and tetragonal In."], "values": {"formation_energy_eV_per_atom": -0.479, "energy_above_hull_meV_per_atom": 43, "cohesive_energy_eV_per_atom": 3.42, "band_gap_eV": 0.0, "states_at_fermi_level_per_eV_per_atom": 0.28, "unenhanced_sommerfeld_coefficient_mJ_per_K2_per_mol_of_atoms": 0.65, "density_g_per_cm3": 9.85, "volume_Å3_per_atom": 22.69, "magnetic_order": "none", "formation_energy_with_spin_orbit_eV_per_atom": -0.497, "band_gap_with_spin_orbit_eV": 0.0, "states_at_fermi_level_with_spin_orbit_per_eV_per_atom": 0.28, "dimensions_of_bonding": 3, "is_polar": false, "nearest_neighbours_Å": {"Au–In": 2.8, "Y–In": 3.26}, "neighbours": {"Y": "10 In at 3.26 to 3.55 Å and 4 Au (2 at 3.30 and 2 at 3.35 Å)", "Au1 and Au2": "7 In at 2.80 to 2.93 Å and 2 Y at 3.30 to 3.35 Å", "In1 and In2": "3 Au at 2.80 to 2.85 Å, 4 In at 2.94 to 3.33 Å and 3 Y at 3.31 to 3.47 Å", "In3": "4 Au (1 at 2.80, 2 at 2.82 and 1 at 2.84 Å), 5 In (1 at 3.15, 2 at 3.30 and 2 at 3.37 Å) and 3 Y (2 at 3.26 and 1 at 3.52 Å)", "In4": "4 Au (1 at 2.80, 1 at 2.92 and 2 at 2.93 Å), 5 In (4 at 3.30 and 1 at 3.33 Å) and 1 Y at 3.55 Å"}, "lowest_mixture_of_other_formulas": [{"formula": "AuIn2", "space_group": "Fm-3m", "share_of_atoms": 0.536, "formation_energy_eV_per_atom": -0.312, "structure_is_from": "the Materials Project"}, {"formula": "YAuIn", "space_group": "P-62m", "share_of_atoms": 0.321, "formation_energy_eV_per_atom": -0.868, "structure_is_from": "the Materials Project"}, {"formula": "YIn3", "space_group": "Pm-3m", "share_of_atoms": 0.143, "formation_energy_eV_per_atom": -0.528, "structure_is_from": "the Materials Project"}], "energy_above_that_mixture_meV_per_atom": 43}, "structure": {"cell": {"a": 7.666, "b": 4.502, "c": 9.658, "beta": 107.6}, "sites": [["Y", "2e", 0.1719, 0.25, 0.2886], ["Au", "2e", 0.7219, 0.25, 0.923], ["Au", "2e", 0.7256, 0.25, 0.4422], ["In", "2e", 0.0924, 0.25, 0.6236], ["In", "2e", 0.0961, 0.25, 0.9286], ["In", "2e", 0.5058, 0.25, 0.6315], ["In", "2e", 0.5338, 0.25, 0.1307]], "relaxed_in": "r²SCAN", "before_relaxation": {"source": "a calculated one from the Alexandria database", "space_group": "P2_1/m", "cell": {"a": 7.74, "b": 4.536, "c": 9.755, "beta": 107.32}, "sites": [["Y", "2e", 0.1728, 0.25, 0.2903], ["Au", "2e", 0.7209, 0.25, 0.9181], ["Au", "2e", 0.7308, 0.25, 0.4484], ["In", "2e", 0.0954, 0.25, 0.628], ["In", "2e", 0.0996, 0.25, 0.9316], ["In", "2e", 0.5034, 0.25, 0.6302], ["In", "2e", 0.5426, 0.25, 0.1339]]}}, "notes_on_the_results": {"notes": ["Another structure of this formula, one built by analogy with a form of CeAu₂In₄, in space group Pnma, lies 1 meV per atom below the crystal, which counts as a tie, and has nearly the same volume.", "No lower state came from starting with parallel or opposed spins."]}, "run_times": {"relaxation_and_ground_state": ["The learned potential PET-MAD, first guess at the structure, which DFT may not use (14 atoms): 8 s on 4 vCPUs (Intel Xeon).", "Our DFT code, r²SCAN single point, 4 runs (14 atoms): from 10 s (96 k-points, light settings) to 39 s (120 k-points, light settings) on 4 vCPUs, summing to 2.0 min.", "Our DFT code, r²SCAN single point, 9 runs: from 13 s (14 atoms, 96 k-points, spin-polarised, light settings) to 66 s (28 atoms, 48 k-points, spin-polarised, light settings) on 16 vCPUs (Intel Xeon), summing to 4.7 min.", "Our DFT code, r²SCAN relaxation, 2 runs (14 atoms, 5 steps): 37 s (120 k-points) and 44 s (280 k-points) on 16 vCPUs (Intel Xeon).", "Our DFT code, r²SCAN single point with band energies (14 atoms, 144 k-points, bands at 213 k-points): 41 s on 16 vCPUs (Intel Xeon).", "Our DFT code, r²SCAN single point with density of states (14 atoms, 70 k-points, 560-point k-mesh for the density of states): 15 s on 16 vCPUs (Intel Xeon).", "Our DFT code, r²SCAN+SOC single point with density of states (14 atoms, 70 k-points, 560-point k-mesh for the density of states): 1.8 min on 16 vCPUs (Intel Xeon).", "Together these used 2.5 vCPU-hours."]}}